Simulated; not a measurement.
{"property": "capture of carriers at a defect's level", "host": "4H-SiC", "formula": "SiC", "space_group": "P6_3mc", "defect": "B on a site of C next to B on a site of C", "symbol": "B_C–B_C", "level": "(0/-1)", "lies_on": "the quasi-cubic site of C and the quasi-cubic site of C", "series": ["Capture at the levels of B_C–B_C in 4H-SiC", "Capture at the (0/-1) level of B_C in 4H-SiC, alone and with a neighbouring defect"], "method": "Every value is calculated by DFT, and not measured, in our plane-wave PAW DFT code. Each is under its method's name: the screened hybrid HSE06; DD-r²SCAN, which is r²SCAN with a share of 1/ε∞ = 0.151 of unscreened exact exchange; the middle-range hybrid HISS; or plain r²SCAN, whose gap is too narrow. The cell has 160 sites, on r²SCAN's lattice, with a shifted 2×2×2 k-mesh and smooth cutoffs centred on 390 eV (HSE06, DD-r²SCAN, HISS and r²SCAN). Each charge's start came from a search of many sites, shapes and spins in r²SCAN and HSE06, on an earlier build. HSE06 relaxed those starts. To find two states that a downhill path joins, one charge's structure is then given the other charge and relaxed. Each method relaxed both states at those spins, and followed each along the line through the minima, with closed shells kept unpolarised. Lower electronic states were searched for at both minima's structures, and not at the other points. The points take a looser SCF tolerance than the default, which moved a test's energy by under 0.2 meV. Where the carrier leaves its orbital on the defect, the difference of the two curves is extended as a straight line. Levels have Kumagai and Oba's correction (Phys. Rev. B 89, 195205), and count from that method's own band edges. The ions beyond the cell are added, as a second vibration that a point charge displaces, to the relaxation energies, Huang–Rhys factors, light, barriers and cross-sections. Cross-sections follow Alkauskas, Yan and Van de Walle (Phys. Rev. B 90, 075202), on each method's anharmonic curves. All take HSE06's electron–phonon coupling with the bands within 26 meV of the edge, uncorrected for the cell's charge, and a point charge's Sommerfeld factor at HSE06's harmonic mean mass. That analysis is by our own code. There is no spin–orbit coupling, dispersion term, vibrational entropy or narrowing of the gap by vibrations.", "lab_check": {"result": "This kind missed most of the marks that were set before it was compared with measurements. Only its levels passed. The figures are HSE06's, mostly for Si, Ge and GaN, and no gate oxide or silicon nitride was checked.", "levels": "Passed in HSE06 and DD-r²SCAN, and missed in the other two. 55 of 57 were found, and missed by 0.13 eV on average (10% of the gap), and by up to 0.67. DD-r²SCAN's missed by 0.13, HISS's by 0.18 and r²SCAN's by 0.28. Differences within a host missed by 0.14 eV, which is 90% of their mean size, though those over 0.2 eV had the right sign in 93% of pairs. The only three in oxides (Ga₂O₃ and ZnO) were all about 0.4 eV too shallow (34 to 71% of their depth). HSE06's gaps of GaN and AlN are 8% too narrow, and the other hybrids' 5 to 16% too wide. Oxides' gaps may be further off.", "relaxation_energies": "Missed. 20 were too large by 0.17 eV on average (53% of the measured mean), as an offset and not a factor, and the other hybrids' were larger still. In GaN about 0.07 eV of that comes from how the measured ones are defined. Changes within a host were good to 28%, and those over 0.1 eV had the right sign in 96% of pairs. Ten phonon energies were 37% too low, largely as they leave out the ions beyond the cell.", "light": "Missed. All 16 energies were too low, by 0.45 eV on average (17%; DD-r²SCAN's missed by 12% and HISS's by 11%) and by up to 1.3 in ZnO, though changes over 0.2 eV within a host all had the right sign. Ten widths in GaN were within 11% on average, but their order was unreliable.", "cross_sections": "Missed badly. 30 of 44 got a value. The 16 that release under three times their relaxation energy were off by a median factor of 10, and by up to 10⁵. The other 14 were off by a median factor of about 6,000, and by up to 10¹⁰ or more, nearly all too low, as were all 7 at attractive centres.", "barriers": "Missed. The cross-sections' own had a value for only 11, which missed by 0.02 eV on average, or as much as their size. Of the 16 classical barriers on the curves, 8 were under 0.1 eV, and the rest were 0.12 to 2.3 eV. So a high barrier or a small cross-section here doesn't show that the real capture is slow."}, "known_error": "A random sample, of 69 levels of 25 defects, was repeated in HSE06 in a cell about twice as large, at one k-point. In gaps over 2 eV the levels moved by 0.3% of the gap on average, the relaxation energies by 1.5% of their mean and the barriers by 5% of theirs. In narrower gaps those were 1.3%, 7% and 27%, the last mostly in a few cases. Cross-sections typically moved under twofold, but at worst by over 10⁵ (in Ge). By the later, fuller set of those repeats, about one in nine distances between the minima, and one in seven Huang–Rhys factors, moved by 10% or more. Searching 26 crossings in all coordinates changed their barriers by about 20% of their mean, and lowered 5 by over 0.1 eV. In a small cell, VASP's HSE06 repeated 172 sums of the two relaxation energies to 0.3% of their mean in the wider gaps, and to 0.5% in the narrower. In one more it ended in another electronic state, and was 55% higher. A barrier that rests on an extended curve is rough. Searching 61 defects again, with three times the random moves, found a lower state at 7 of their 183 stable charges (4%).", "definitions": "Q is the mass-weighted distance along the straight line from the higher charge's minimum (x = 0) to the lower's (x = 1). A charge's relaxation energy is its energy at the other's structure above its own minimum. Its phonon energy is from the cell's curvature along Q about that minimum, and its Huang–Rhys factor counts the phonons in its relaxation. A barrier on the curves is the least classical energy at which the two states meet, with the carrier at its band's edge. Tunnelling or a crossing off the line can make a real activation energy far lower, and a repulsive centre's field adds to it. Marcus's is (released − λ)²/4λ, for the mean relaxation energy λ, where the two are within twofold. A capture is inverted if it releases more than the final charge's relaxation energy. Light's energies are vertical ones, between the level and that band's edge. They're given where they lie in the gap and both charges keep the carrier on the defect, and don't show that it glows. A width is at half height, for a Gaussian. It takes one vibration along the line for all those in the cell, and so is narrower than they would give wherever soft and stiff ones both take part. A cross-section is for direct capture by many phonons alone, into one final structure, and is the coefficient over √(3kT/m), with the density-of-states mass. It leaves out capture through excited or hydrogen-like states, other vibrations, Auger capture and light, so a real one can be far larger. The carrier is taken to be in its band, though many oxides trap holes by themselves. A host's atom between the sites, with an empty site beside it, has sometimes just swung aside by about 1 Å, with its bonds whole. A small v is a vacancy.", "band_gap_eV": {"HSE06": 3.14, "DD-r²SCAN": 3.5, "HISS": 3.68, "r²SCAN": 2.61}, "level_above_valence_band_eV": {"HSE06": 1.09, "DD-r²SCAN": 1.15, "HISS": 1.29, "r²SCAN": 0.72}, "distance_between_the_minima_u½Å": {"HSE06": 1.47, "DD-r²SCAN": 1.34, "HISS": 1.52, "r²SCAN": 1.12}, "longest_move_of_an_atom_Å": {"HSE06": 0.18, "DD-r²SCAN": 0.16, "HISS": 0.19, "r²SCAN": 0.12}, "part_of_each_relaxation_energy_from_ions_beyond_the_cell_eV": 0.09, "states": [{"charge": 0, "net_spin_μB": 0, "structure_in_HSE06": "Those two atoms are 2.68 Å apart.", "relaxation_energy_eV": {"HSE06": 0.46, "DD-r²SCAN": 0.43, "HISS": 0.55, "r²SCAN": 0.32}, "phonon_energy_meV": {"HSE06": 38, "DD-r²SCAN": 40, "HISS": 41, "r²SCAN": 40}, "Huang_Rhys_factor": {"HSE06": 10.0, "DD-r²SCAN": 9.3, "HISS": 12.0, "r²SCAN": 6.5}}, {"charge": -1, "net_spin_μB": 1, "structure_in_HSE06": "One B lies on a 4-fold site of C, with 4 Si at 1.92 to 1.96 Å. One B lies on a 4-fold site of C, with 4 Si at 1.92 to 1.96 Å. Those two atoms are 3.01 Å apart.", "relaxation_energy_eV": {"HSE06": 0.66, "DD-r²SCAN": 0.61, "HISS": 0.77, "r²SCAN": 0.46}, "phonon_energy_meV": {"HSE06": 49, "DD-r²SCAN": 51, "HISS": 52, "r²SCAN": 50}, "Huang_Rhys_factor": {"HSE06": 12.0, "DD-r²SCAN": 11.0, "HISS": 14.0, "r²SCAN": 8.1}}], "electron_capture": {"reaction": "B_C–B_C(0) + e⁻ → B_C–B_C(-1)", "centre": "neutral", "energy_released_eV": {"HSE06": 2.05, "DD-r²SCAN": 2.36, "HISS": 2.39, "r²SCAN": 1.89}, "barrier_rests_on_an_extended_curve_in": "HSE06, DD-r²SCAN and r²SCAN", "Marcus's_barrier_eV": {"HSE06": 0.99, "DD-r²SCAN": 1.61, "HISS": 1.13, "r²SCAN": 1.44}, "emitted_light_eV": {"HSE06": 1.39, "DD-r²SCAN": 1.74, "HISS": 1.62, "r²SCAN": 1.43}, "its_width_at_0_K_eV": {"HSE06": 0.48, "DD-r²SCAN": 0.47, "HISS": 0.52, "r²SCAN": 0.42}, "absorbed_light_that_frees_the_carrier_eV": {"HSE06": 2.51, "DD-r²SCAN": 2.79, "HISS": 2.94, "r²SCAN": 2.21}, "doubts_on_the_cross_section": "In HSE06 the capture releases over three times its relaxation energy, where one vibration gives far too little, and other routes usually take over.", "direct_multiphonon_cross_section_at_300_K_cm²": {"HSE06": 1.6e-20, "DD-r²SCAN": 4.1e-23, "HISS": 1.4e-21, "r²SCAN": 1.1e-21}, "its_range_among_the_hybrids_in_decades": 2.6, "in_HSE06": {"coupling_eV_per_u½Å": 0.018, "coupling_taken_at": "B_C–B_C(-1)", "Sommerfeld_factor_at_300_K": 1.0, "coefficient_at_300_K_cm³_per_s": 3.1e-13, "cross_section_cm²": {"150 K": 2.7e-21, "450 K": 9.7e-20}, "its_activation_energy_near_300_K_eV": 0.1}}, "hole_capture": {"reaction": "B_C–B_C(-1) + h⁺ → B_C–B_C(0)", "centre": "attractive", "energy_released_eV": {"HSE06": 1.09, "DD-r²SCAN": 1.15, "HISS": 1.29, "r²SCAN": 0.72}, "Marcus's_barrier_eV": {"HSE06": 0.12, "DD-r²SCAN": 0.19, "HISS": 0.15, "r²SCAN": 0.07}, "emitted_light_eV": {"HSE06": 0.63, "DD-r²SCAN": 0.71, "HISS": 0.74, "r²SCAN": 0.4}, "its_width_at_0_K_eV": {"HSE06": 0.35, "DD-r²SCAN": 0.35, "HISS": 0.38, "r²SCAN": 0.31}, "absorbed_light_that_frees_the_carrier_eV": {"HSE06": 1.75, "DD-r²SCAN": 1.76, "HISS": 2.06, "r²SCAN": 1.18}, "doubts_on_the_cross_section": "An attractive centre often captures much faster through its hydrogen-like states. A value over 2.6e-14 cm² passes what s-wave scattering allows at 300 K, so it only shows that the capture is very fast.", "direct_multiphonon_cross_section_at_300_K_cm²": {"HSE06": 4.8e-15, "DD-r²SCAN": 1.1e-15, "HISS": 1.7e-15, "r²SCAN": 4.1e-14}, "its_range_among_the_hybrids_in_decades": 0.6, "in_HSE06": {"coupling_eV_per_u½Å": 0.088, "coupling_taken_at": "B_C–B_C(0)", "Sommerfeld_factor_at_300_K": 13.0, "coefficient_at_300_K_cm³_per_s": 4.4e-08, "cross_section_cm²": {"150 K": 6.9e-15, "450 K": 5e-15}, "its_activation_energy_near_300_K_eV": 0.0}}, "agreement_between_methods": {"the_level_lies": {"in the gap's lower half": "HSE06, DD-r²SCAN, HISS and r²SCAN"}, "the_lower_barrier_on_the_curves_is": {"the hole's": "HSE06, DD-r²SCAN, HISS and r²SCAN"}, "the_electron's_capture_is": {"inverted": "HSE06, DD-r²SCAN, HISS and r²SCAN"}, "the_hole's_capture_is": {"inverted": "HSE06, DD-r²SCAN, HISS and r²SCAN"}, "range_of_λ_among_the_hybrids_as_percent_of_its_mean": 24}, "atoms_in_HSE06": {"orbital_that_takes_the_carrier": "By Löwdin's projections at x = 0.5 and one k-point, which can make like atoms differ, it has 21% on B1 (mostly p), 21% on B2 (mostly p), 10% on Si5 (mostly p), 7% on Si7 (mostly p) and 7% on Si6 (mostly p), and 6% on the half of the atoms that is furthest from the defect.", "columns": "atom | place at x = 0, in Å from the defect's middle | move to x = 1, in Å | moments at x = 0 and 1, in μB | Bader charges likewise", "nearest_atoms": ["B1 | -0.67 -1.16 0.00 | -0.12 -0.12 0.03 | 0.00 0.17 | -2.23 -2.57", "B2 | 0.67 1.16 0.00 | 0.04 0.17 0.03 | 0.00 0.17 | -2.23 -2.57", "Si1 | 0.80 -2.19 0.71 | -0.04 0.00 -0.01 | 0.00 0.02 | 2.73 2.71", "Si2 | 2.31 0.41 0.71 | -0.02 0.03 -0.01 | 0.00 0.02 | 2.73 2.71", "Si3 | 0.70 1.34 -1.93 | 0.01 0.02 0.04 | 0.00 0.02 | 2.75 2.73", "Si4 | -0.81 -1.27 -1.93 | -0.01 -0.01 0.04 | 0.00 0.02 | 2.75 2.73", "Si5 | -1.02 0.59 0.84 | 0.10 -0.06 -0.08 | 0.00 0.14 | 2.40 2.46", "Si6 | 0.63 3.12 0.72 | 0.04 0.04 -0.01 | 0.00 0.08 | 2.59 2.67", "Si7 | -2.39 -2.10 0.71 | -0.01 -0.06 -0.01 | 0.00 0.08 | 2.58 2.66", "C1 | -2.46 1.42 0.06 | 0.03 -0.02 0.00 | 0.00 0.01 | -2.87 -2.87", "C2 | -0.88 0.51 2.67 | 0.01 -0.01 -0.03 | 0.00 0.02 | -2.87 -2.87", "C3 | -2.34 -3.90 0.04 | -0.03 -0.06 0.00 | 0.00 0.04 | -2.79 -2.83", "C4 | 2.21 3.97 0.05 | 0.03 0.06 0.00 | 0.00 0.04 | -2.79 -2.83", "Si8 | -3.89 -4.82 0.68 | -0.01 -0.02 0.00 | 0.00 0.01 | 2.84 2.85", "Si9 | 2.23 5.79 0.68 | 0.01 0.02 0.00 | 0.00 0.01 | 2.84 2.85"]}, "curves_in_HSE06": {"columns": "x | Q in u½Å | the cell's energy in eV above its own minimum, of B_C–B_C(0) | of B_C–B_C(-1). Brackets mark a point that the curve leaves out, as one charge's electrons are changing their state there or before it, and a dash one that wasn't obtained.", "points": ["-2.56 | -3.76 | 2.636 | –", "-1.90 | -2.79 | 1.409 | (3.751)", "-1.25 | -1.84 | 0.604 | (2.541)", "-0.61 | -0.90 | 0.142 | 1.411", "0.00 | 0.00 | 0.000 | 0.576", "0.25 | 0.37 | 0.024 | 0.330", "0.50 | 0.73 | 0.094 | 0.149", "0.75 | 1.10 | 0.210 | 0.038", "1.00 | 1.47 | 0.372 | 0.000", "1.48 | 2.18 | 0.818 | 0.148", "1.96 | 2.88 | 1.462 | 0.612", "2.44 | 3.58 | (2.311) | 1.418", "2.92 | 4.28 | – | 2.555"]}, "host_crystal": {"primitive_cell_Å": ["3.0779 0.0000 0.0000", "-1.5390 2.6655 0.0000", "0.0000 0.0000 10.0772"], "supercell_matrix": [[0, 4, 0], [2, -1, -1], [-5, -2, 0]], "nearest_image_Å": 12.3, "means_over_directions_in_r²SCAN": {"optical_permittivity": 6.64, "static_permittivity": 10.0, "mean_longitudinal_optical_phonon_meV": 121}, "masses_of_one_band_and_valley_in_HSE06": {"electron": {"density_of_states": 0.35, "harmonic_mean": 0.34}, "hole": {"density_of_states": 1.6, "harmonic_mean": 0.68}}}, "run_times": ["HSE06 relaxation and search for lower electronic states in our DFT code, 3 runs (160 atoms): 20 to 32 s each on one H100.", "HSE06 in our DFT code: both charges' relaxations, the points of both curves, and the searches for lower electronic states (160 atoms): 173 s on one H100.", "HSE06 relaxation of the perfect supercell, and band edges in the primitive cell, in our DFT code (160 atoms): 12 s on one H200.", "HSE06 electron–phonon couplings with the band edges in our DFT code (160 atoms): 101 s on one H100.", "DD-r²SCAN in our DFT code: both charges' relaxations, the points of both curves, and the searches for lower electronic states (160 atoms): 221 s on one H100.", "DD-r²SCAN relaxation of the perfect supercell, and band edges in the primitive cell, in our DFT code (160 atoms): 15 s on one H100.", "HISS in our DFT code: both charges' relaxations, the points of both curves, and the searches for lower electronic states (160 atoms): 271 s on one H100.", "HISS relaxation of the perfect supercell, and band edges in the primitive cell, in our DFT code (160 atoms): 33 s on one H200.", "r²SCAN in our DFT code: both charges' relaxations, the points of both curves, and the searches for lower electronic states (160 atoms): 1,052 s on 32 vCPUs (AMD EPYC 9755).", "r²SCAN relaxation of the perfect supercell, and band edges in the primitive cell, in our DFT code (160 atoms): 17 s on 32 vCPUs (AMD EPYC)."]}